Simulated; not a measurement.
{"formula": "Er3Al5O12", "space_group": "Ia-3d", "property": "sound speeds, the Debye temperature, and rough estimates of the thermal conductivity", "method": {"name": "Christoffel's equation for sound, starting from the crystal as relaxed in vdW-DF2", "program": "VASP 6.6.1", "run_in": "vdW-DF2", "by_quantity": ["Debye temperature, longitudinal speed of sound, transverse speed of sound: vdW-DF2, from the elastic constants"], "in_general": "The elastic constants, from strained cells in the ground state's own method, give the speeds and the Debye temperature. Cahill's model gives the conductivity of a glass, and Slack's formula a rough one for the crystal, with no scattering calculated and the anharmonicity guessed from Poisson's ratio. In our test on 51 measured crystals, with r²SCAN's elastic constants, Slack's was typically off by a factor of 2.6, either way. The ground state's own program gives the stresses. Our own scripts fit the elastic constants to them, and apply the published formulas.", "caveats": ["Our PAW files hold the 4f electrons of Er in the core, as those of a trivalent ion, so its 4f moments and levels are left out unless a method treats that shell by name."]}, "values": {"longitudinal_sound_speed_of_a_polycrystal_in_km/s": 7.1, "shear_sound_speed_of_a_polycrystal_in_km/s": 4.15, "Debye_mean_of_the_sound_speeds_in_km/s": 4.6, "highest_sound_speed_in_any_direction_in_km/s": 7.15, "lowest_sound_speed_in_any_direction_in_km/s": 4.06, "acoustic_impedance_of_a_polycrystal_in_MRayl": 43.0, "Debye_temperature_from_the_elastic_constants_in_K": 610, "least_lattice_thermal_conductivity_at_300_K_by_Cahill's_model_in_W/(m_K)": 1.34, "lattice_thermal_conductivity_at_300_K_by_Slack's_formula_in_W/(m_K)": 5.8}, "structure": {"cell": {"a": 12.202}, "sites": [["Er", "24c", 0.125, 0, 0.25], ["Al", "16a", 0, 0, 0], ["Al", "24d", 0.375, 0, 0.25], ["O", "96h", 0.0302, 0.0506, 0.6494]], "relaxed_in": "vdW-DF2", "starting_structure": "a measured one from the Crystallography Open Database"}, "notes_on_the_results": {"notes": ["Sound, from the elastic constants by VASP's vdW-DF2: in a polycrystal 7.10 km/s lengthwise and 4.15 in shear, from a bulk modulus of 166 GPa, a shear modulus of 104 GPa and a density of 6.06 g/cm³. Its acoustic impedance is 43.0 MRayl.", "The three waves' speeds in km/s are 7.03, 4.21 and 4.21 along a. Over all directions they range from 4.06 to 7.15.", "Debye temperature: 610 K, from a mean speed of 4.60 km/s, which is over the single crystal's directions and weights the slowest waves most.", "Cahill's model gives 1.34 W/(m K) at 300 K for the conductivity that its lattice would have as a glass, which is roughly the least that it could have.", "Slack's formula gives 5.8 W/(m K) at 300 K, for 80 atoms in the primitive cell and a Grüneisen parameter of 1.46, which is only guessed from Poisson's ratio, 0.24. No scattering of phonons was calculated."]}, "run_times": {"this_calculation": ["The learned potential PET-OMat, finite-difference Hessian to precondition DFT's relaxation, 2 runs (80 atoms): 24 to 27 s each on 4 vCPUs (AMD EPYC).", "VASP, vdW-DF2 relaxation in a fixed cell for the elastic constants, 2 runs (80 atoms, 3×3×3 k-mesh, 4 steps): 28 to 30 min each on 32 vCPUs (AMD EPYC).", "Together these used 31 vCPU-hours."]}}